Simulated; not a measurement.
{"formula": "Cs2AgSbCl6", "space_group": "Fm-3m", "property": "relaxed structure and ground state", "method": {"name": "revPBE", "program": "dft", "in_general": "The crystal is relaxed with density functional theory in a plane-wave PAW code, using revPBE, a GGA functional, with spin. DFT starts from a learned potential's guess (PET-MAD or PET-OMat) where that lies near the starting structure, and from the starting structure too where the guess goes far. A few collinear magnetic orders are tried wherever a moment survives, and the relaxation keeps the starting symmetry unless such an order lowers it. All this is at 0 K, for perfectly ordered crystals, without zero-point energy, spin–orbit coupling, a Hubbard U or long-range dispersion forces."}, "structure": {"cell": {"a": 11.093}, "sites": [["Cs", "8c", 0.25, 0.25, 0.25], ["Ag", "4a", 0, 0, 0], ["Sb", "4b", 0.5, 0.5, 0.5], ["Cl", "24e", 0.2564, 0, 0]], "relaxed_in": "revPBE", "starting_structure": "a measured one from the Crystallography Open Database", "before_relaxation": {"space_group": "Fm-3m", "cell": {"a": 10.664}, "sites": [["Cs", "8c", 0.25, 0.25, 0.25], ["Ag", "4a", 0, 0, 0], ["Sb", "4b", 0.5, 0.5, 0.5], ["Cl", "24e", 0.2537, 0, 0]]}}, "values": {"volume_Å3_per_atom": 34.13, "density_g_per_cm3": 3.45, "formation_energy_eV_per_atom": -1.262, "band_gap_eV": 1.58, "least_direct_gap_eV": 2.42, "magnetic_order": "none"}, "measured": ["Measured at 213 K: a = 10.664 Å (Tran et al., Materials Horizons, 2017; COD 1546185). The relaxed volume is 12.6% larger. In the measured cell, the relaxed fractional coordinates put every atom within 0.03 Å of its measured place."], "notes_on_the_results": {"notes": ["Relaxed Cs₂AgSbCl₆: space group Fm-3m, 10 atoms in the primitive cell, 34.13 Å³ per atom, 3.45 g/cm³", "Neighbours: Cs has 12 Cl at 3.92 Å [CsCl₁₂ cuboctahedron]. Ag has 6 Cl at 2.84 Å [AgCl₆ octahedron]. Sb has 6 Cl at 2.70 Å [SbCl₆ octahedron]. Cl has 1 Sb at 2.70 Å, 1 Ag at 2.84 Å (Sb–Cl–Ag 180°) and 4 Cs at 3.92 Å.", "Formation energy: −1.262 eV per atom, from bcc Cs (space group Im-3m), fcc Ag (space group Fm-3m), rhombohedral Sb (space group R-3m) and Cl₂ molecules.", "Magnetism: no moments survive from a start with parallel spins.", "Band gap (revPBE): 1.58 eV, indirect, from X to L. The least direct gap is 2.42 eV, at a point near k = (0.73, 0.42, 0.3). Here k is in the reciprocal axes of the conventional cell."]}, "run_times": {"this_calculation": ["revPBE single point (10 atoms, 3×3×3 k-mesh, spin-polarised): 6 s on 4 vCPUs (AMD EPYC).", "revPBE relaxation, 3 runs (10 atoms): from 7 s (5×5×5 k-mesh, 2 steps) to 10 s (3×3×3 k-mesh, 3 steps) on 4 vCPUs, summing to 25 s.", "revPBE single point with band energies, 3 runs (10 atoms, 3×3×3 k-mesh): from 10 s (bands at 17 k-points) to 23 s (bands at 22 k-points) on 4 vCPUs (Intel Xeon), summing to 44 s.", "Together these used 5.0 vCPU-minutes."]}}